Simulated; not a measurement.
{"formula": "Ba3Zn9In2", "space_group": "Immm", "property": "relaxed structure and formation energy", "method": {"name": "r²SCAN", "program": "dft", "known_error": "On alloys and other crystals with few anions or none in our tests, it missed measured formation enthalpies by 0.05 eV per atom and volumes by 1.5% on average. Its competing phases and elements may have used any of our builds. Put on one zero, their energies agreed within 0.13 meV per atom in nine of ten, but about one magnetic run in fifty ended in another state."}, "notes": ["A learned potential took the relaxation's first steps, and DFT finished it. No distortion of lower symmetry was looked for, except any that an order of spins or orbitals brings, so the crystal may be unstable against one.", "The hull is built from a list of measured and predicted phases of these elements, in the same method. Most of those were relaxed by a learned potential and then loosely by DFT, which in a few left the potential's cell as it was.", "The states at the Fermi level are averaged over about 0.1 eV.", "A label such as Ba1 counts that element's sites, in the structure's order.", "The formation energy is relative to bcc Ba, hcp Zn and tetragonal In.", "Our list of phases has no other structure of this formula, so none was compared."], "structure": {"cell": {"a": 4.678, "b": 9.29, "c": 15.031}, "sites": [["Ba", "2a", 0, 0, 0], ["Ba", "4i", 0, 0, 0.289], ["Zn", "2d", 0.5, 0, 0.5], ["Zn", "8l", 0, 0.2804, 0.1343], ["Zn", "8l", 0, 0.3581, 0.3456], ["In", "4h", 0, 0.1791, 0.5]], "relaxed_in": "r²SCAN", "before_relaxation": {"source": "a guess, made by putting other elements into a known structure and scaling its cell", "space_group": "Immm", "cell": {"a": 4.898, "b": 9.401, "c": 14.145}, "sites": [["Ba", "2a", 0, 0, 0], ["Ba", "4i", 0, 0, 0.2944], ["Zn", "2d", 0.5, 0, 0.5], ["Zn", "8l", 0, 0.2873, 0.1414], ["Zn", "8l", 0, 0.3566, 0.3405], ["In", "4h", 0, 0.1781, 0.5]]}}, "values": {"formation_energy_eV_per_atom": -0.201, "energy_above_hull_meV_per_atom": 145, "cohesive_energy_eV_per_atom": 1.93, "band_gap_eV": 0.0, "states_at_fermi_level_per_eV_per_atom": 0.46, "unenhanced_sommerfeld_coefficient_mJ_per_K2_per_mol_of_atoms": 1.08, "density_g_per_cm3": 6.25, "volume_Å3_per_atom": 23.33, "magnetic_order": "none", "dimensions_of_bonding": 3, "is_polar": false, "nearest_neighbours_Å": {"Zn–Zn": 2.64, "Zn–In": 2.85, "Ba–Zn": 3.29}, "neighbours": {"Ba1": "12 Zn (4 at 3.29 and 8 at 3.55 Å) and 4 In at 3.79 Å", "Ba2": "12 Zn at 3.31 to 3.49 Å and 2 In at 3.58 Å", "Zn1": "4 Zn at 2.87 Å and 4 In at 2.87 Å", "Zn2": "4 Zn (2 at 2.69, 1 at 2.87 and 1 at 3.26 Å), 2 In at 3.11 Å and 4 Ba (1 at 3.29, 2 at 3.31 and 1 at 3.49 Å)", "Zn3": "4 Zn (1 at 2.64, 2 at 2.69 and 1 at 3.26 Å), 1 In at 2.85 Å and 5 Ba (2 at 3.36, 1 at 3.43 and 2 at 3.55 Å)", "In": "8 Zn (2 at 2.85, 2 at 2.87 and 4 at 3.11 Å), 1 In at 3.33 Å and 4 Ba (2 at 3.58 and 2 at 3.79 Å)"}, "lowest_mixture_of_other_formulas": [{"formula": "BaZn5", "space_group": "Cmcm", "share_of_atoms": 0.771, "formation_energy_eV_per_atom": -0.26, "structure_is_from": "the Materials Project"}, {"formula": "BaIn2", "space_group": "Imma", "share_of_atoms": 0.171, "formation_energy_eV_per_atom": -0.655, "structure_is_from": "the Materials Project"}, {"formula": "BaIn", "space_group": "Cmcm", "share_of_atoms": 0.057, "formation_energy_eV_per_atom": -0.579, "structure_is_from": "the Materials Project"}], "energy_above_that_mixture_meV_per_atom": 145}, "notes_on_the_results": {"notes": ["No lower state came from starting with parallel spins."]}, "run_times": {"relaxation_and_ground_state": ["The learned potential PET-MAD, first guess at the structure, which DFT may not use (14 atoms): 10 s on 4 vCPUs (AMD EPYC).", "r²SCAN single point, 2 runs (14 atoms): 15 s (128 k-points, light settings) and 17 s (45 k-points, spin-polarised) on 4 vCPUs (AMD EPYC).", "r²SCAN single point, 3 runs (14 atoms): from 10 s (128 k-points, spin-polarised, light settings) to 13 s (288 k-points) on 16 vCPUs (Intel Xeon), summing to 35 s.", "r²SCAN relaxation (14 atoms, 135 k-points, 8 steps): 22 s on 16 vCPUs (Intel Xeon).", "r²SCAN single point with band energies (14 atoms, 135 k-points, bands at 148 k-points): 20 s on 16 vCPUs (AMD EPYC).", "Together these used 23 vCPU-minutes."]}}